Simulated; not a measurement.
{"formula": "HfSnO4", "space_group": "Cmmm", "property": "doping limits", "method": {"name": "r²SCAN supercells of the charged native defects, at one k-point, corrected for their size, and set against HSE06's band edges", "program": "VASP 6.6.1, with our DFT code for the band edges and the permittivity, and pydefect 0.10.1 for the correction", "known_error": "Where two crystals' limits differed by 0.75 eV or more, the one with the lower value had reached the higher measured carrier density in 26 of 26 p-type pairs, mostly against three oxides, and 36 of 47 n-type ones, and in wide gaps the limits can be too hopeful by 0.7 eV or more."}, "notes": ["The limits are from vacancies of Hf, Sn and O; interstitial Hf, Sn and O; the antisites O on Hf, O on Sn, Hf on O, Sn on O and Sn on Hf. Net charges are in brackets, with any spin. With its electrons paired, each is taken at its usual charges, or, if it has none, at growing charges of both signs, up to one that is too great for it, and beyond 4 only as far as its ions' full charges lead. Unpaired electrons are tried where one of those states has a level for them. A listed state needn't be the defect's stable one anywhere in the gap, and at a high charge may include carriers that the host traps beside it. The supercell has 72 atoms, and its images lie 9.6 Å apart. There, at one mean-value k-point, away from Γ, VASP relaxed 90 defect structures with PBEsol, and then, with r²SCAN, each defect's best at each charge that it held. A relaxation stops, often at its first step in the second functional, once it is predicted to gain under 4 meV more in the first or 8 meV in the second, and that gain is counted. One that runs out of steps may have up to 50 meV left. The size correction (after Kumagai and Oba) uses a static permittivity of 14.2 to 17.7 by axis.", "A limit is the Fermi level at which the first of these native defects costs nothing, and says nothing of whether a dopant dissolves or is shallow.", "The remaining notes are on the crystal's structure and ground state.", "The gap in r²SCAN is typically 20 to 30% too narrow, by our tests."], "caution": "Some of these results are doubtful; see the notes after them.", "values": {"host_band_gap_eV": 4.12, "p_type_limit_above_valence_band_eV": 0.64, "n_type_limit_below_conduction_band_eV": -0.37, "growth_for_these_limits": "the best for each doping"}, "structure": {"cell": {"a": 6.779, "b": 6.831, "c": 3.201}, "sites": [["Hf", "2a", 0, 0, 0], ["Sn", "2c", 0.5, 0, 0.5], ["O", "4h", 0.1957, 0, 0.5], ["O", "4i", 0, 0.3062, 0]], "relaxed_in": "r²SCAN", "starting_structure": "a calculated one, made by putting other elements into a structure from the Materials Project or the Crystallography Open Database and relaxing it with the learned potential PET-OMat"}, "ground_state": {"method": "r²SCAN", "program": "our DFT code", "energy_above_hull_meV_per_atom": 26, "magnetic_order": "none"}, "notes_on_the_results": {"notes": ["Aligned by the mean electrostatic potential, HSE06's valence-band top lies 0.79 eV below r²SCAN's, and its conduction-band bottom 0.29 eV above r²SCAN's, whose gap is 3.04 eV with the supercell's settings. These values leave out spin–orbit coupling, which hardly changes the ground state's gap. HSE06 can make a gap this wide too narrow, and both limits too hopeful. In our tests the limits were up to 0.7 eV too hopeful in main-group oxides and nitrides, and the gaps fell shortest in salts, while those of titanates and a tantalate were about right. The chemical potentials are bounded by the crystal's competing phases, calculated in our DFT code with r²SCAN at 0 K, and by O₂ at 1000 K and 1 bar, with free energies from CODATA and the NIST-JANAF tables. Any lower form of its own formula is ignored. These energies put the crystal 26 meV per atom above its competing phases of other formulas, which is within the functional's error, so it is taken as level with them, which narrows the chemical potentials' range or fixes them.", "p-type limit: 0.64 eV, counted from the valence-band top into the gap. With the Fermi level there, interstitial Sn (4+) costs nothing. This is with chemical potentials, counted from the elements at 0 K, of −9.21 eV for Hf, −3.41 eV for Sn and −1.10 eV for O, in equilibrium with O₂ gas at 1000 K and 1 bar, solid HfO₂ from the Materials Project and solid SnO₂ from the Materials Project.", "In that growth, with the Fermi level at the valence-band top, the formation energies, in the order in which the donors would pin it, are −2.56 eV for interstitial Sn (4+), −1.19 eV for the O vacancy (2+), −2.13 eV for interstitial Hf (4+), −1.00 eV for Sn on O (6+), −0.79 eV for Sn on O (5+, spin 1/2), −0.37 eV for Sn on O (4+), −0.48 eV for Hf on O (6+), 0.62 eV for Hf on O (5+, spin 1/2), 1.34 eV for interstitial Sn (3+, spin 1/2), 1.90 eV for Hf on O (4+), 1.75 eV for interstitial Hf (3+, spin 1/2), 2.26 eV for Sn on O (3+, spin 1/2), 1.29 eV for the O vacancy (+, spin 1/2), 4.05 eV for Hf on O (3+, spin 1/2), 3.39 eV for interstitial Sn (2+), 4.87 eV for Sn on O (2+), 6.34 eV for Hf on O (2+), 8.78 eV for O on Sn (+, spin 1/2), 9.14 eV for O on Hf (+, spin 1/2) and 9.85 eV for Hf on O (+, spin 1/2). Interstitial Sn (4+) has 6 O at 1.97 to 2.10 Å.", "n-type limit: −0.37 eV, counted from the conduction-band bottom into the gap, and so inside the band. Only with the Fermi level there would the Sn vacancy (4−) cost nothing. In a gap this wide, the error in that edge leaves it open whether n-type doping is hindered. This is with chemical potentials, counted from the elements at 0 K, of −5.80 eV for Hf, 0.00 eV for Sn and −2.80 eV for O, in equilibrium with elemental Sn, solid HfO₂ from the Materials Project and solid SnO₂ from the Materials Project.", "In that growth, with the Fermi level at the conduction-band bottom, the formation energies, in the order in which the acceptors would pin it, are 1.48 eV for the Sn vacancy (4−), 2.36 eV for the Hf vacancy (4−), 4.49 eV for O on Sn (6−), 1.86 eV for interstitial O (2−), 5.36 eV for O on Sn (5−, spin 1/2), 5.33 eV for O on Sn (4−), 4.65 eV for the Hf vacancy (3−, spin 1/2), 5.05 eV for the Sn vacancy (3−, spin 1/2), 6.81 eV for O on Hf (4−), 8.39 eV for Sn on O (4−), 7.35 eV for O on Sn (3−, spin 1/2), 8.08 eV for O on Hf (3−, spin 1/2), 8.14 eV for Sn on O (3−, spin 1/2), 3.63 eV for interstitial O (−, spin 1/2), 9.14 eV for Sn on O (2−), 9.41 eV for O on Sn (2−), 9.56 eV for O on Hf (2−, spin 1), 11.77 eV for O on Sn (−, spin 1/2) and 12.37 eV for O on Hf (−, spin 1/2). Where a defect costs more at a greater charge, by these energies it never takes that charge with the Fermi level in the gap. For O on Hf (6−) there is only a rough estimate from PBEsol, by which it would pin the Fermi level later. Around the Sn vacancy (4−), its 6 nearest O (at first 2.07 Å away) move about 0.2 Å outwards.", "O on Hf (2+) and O on Sn (2+) are left out, since each doesn't hold that charge here, and takes electrons from the valence band or from distant atoms. Hf on O (2−), Hf on O (−), Sn on O (−), Sn on Hf (2−) and Sn on Hf (−) are left out, since each doesn't hold that charge here, and gives electrons to the conduction band or to distant atoms. Whether a defect holds a charge was tested only in PBEsol or r²SCAN, so a state that is left out might be held with the Fermi level between r²SCAN's band edge and HSE06's. Both limits lie beyond r²SCAN's own band edges, so such a state could pin the Fermi level sooner. A hole or an electron in a wide orbital that is made of a band's own states is taken to move with that band's edge from r²SCAN to HSE06. The formation energies above include that change, which is 0.29 eV for interstitial Hf (3+, spin 1/2), 0.29 eV for interstitial Sn (3+, spin 1/2) and 0.79 eV for the Sn vacancy (3−, spin 1/2)."]}, "run_times": {"this_property": ["Our DFT code, r²SCAN single point (6 atoms, 128 k-points): 15 s on 4 vCPUs (AMD EPYC 7R43).", "Our DFT code, HSE06 single point (6 atoms, 64 k-points): 5 s on 16 vCPUs (AMD EPYC).", "Our DFT code, r²SCAN single point with band energies (6 atoms, 250 k-points, bands at 4 k-points): 7 s on 4 vCPUs (Intel Xeon Platinum 8488C).", "Our DFT code, r²SCAN DFPT Γ-point phonons, permittivity and Born charges with their ground state (6 atoms, 128 k-points, further k-points of its own for the field's response): 26 s on 4 vCPUs (Intel Xeon 6975P-C).", "pydefect, finite-size charge corrections, 131 runs: 2 to 5 s each on 4 vCPUs (Intel Xeon), summing to 5.7 min.", "Its runs, timed or not, include those on the perfect crystal, and any on an element, but not those behind its hull of competing phases."]}}